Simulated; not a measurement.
{"formula": "CaPd2P2", "space_group": "P4/mmm", "property": "electric field gradients and quadrupole couplings", "method": {"name": "r²SCAN", "program": "dft", "known_error": "In our tests on 74 crystals, 83 quadrupole couplings of various elements lay typically 10% from the measured ones, and within 25% four times in five, though small ones can be far off."}, "notes": ["The gradients are for atoms at rest. Vzz is the tensor's principal value of largest size. A coupling is the size of eQVzz/h, for the isotope's tabulated quadrupole moment Q (Stone, IAEA, INDC(NDS)-0833, 2021)."], "caution": "Some of these results are doubtful; see the notes after them.", "values": {"sites": {"Ca": {"Vzz_1e21_V_per_m2": -1.07, "asymmetry": 0.0, "Vzz_axis": "along c", "isotope": "43Ca", "quadrupole_coupling_size_MHz": 1.06, "highest_NQR_line_MHz": 0.226}, "Pd": {"Vzz_1e21_V_per_m2": null}, "P": {"Vzz_1e21_V_per_m2": 6.19, "asymmetry": 0.0}}}, "structure": {"cell": {"a": 4.103, "c": 5.009}, "sites": [["Ca", "1a", 0, 0, 0], ["Pd", "2e", 0, 0.5, 0.5], ["P", "2h", 0.5, 0.5, 0.2198]], "relaxed_in": "r²SCAN", "starting_structure": "a calculated one from the Alexandria database"}, "ground_state": {"method": "r²SCAN", "program": "dft", "energy_above_hull_meV_per_atom": 39, "magnetic_order": "none"}, "notes_on_the_results": {"notes": ["In 10²¹ V/m², Vzz comes out as +4.33 (asymmetry 0.64) at Pd. That isn't given as a value, since it's what is left of large parts that cancel, on which our codes have disagreed.", "At P, a coarser mesh of k-points may change the gradient by up to a quarter, or by 0.04 × 10²¹ V/m² where it is small.", "The remaining notes are on the crystal's structure and ground state.", "The crystal lies 39 meV per atom above another structure of this formula, one from the Materials Project in space group I4/mmm."]}, "run_times": {"this_property": ["r²SCAN single point with electric field gradients, 2 runs (5 atoms): 12 s (2,178 k-points) and 18 s (4,400 k-points) on 4 vCPUs (AMD EPYC)."]}}